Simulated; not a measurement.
{"formula": "CaAl2O4", "space_group": "P6_3", "property": "Seebeck coefficient against doping and temperature", "of": {"carriers": "holes"}, "method": {"name": "Boltzmann equation at a constant relaxation time, on r²SCAN's bands with spin–orbit coupling", "program": "The DFT code and BoltzTraP2 26.3.1", "known_error": "In our only tests with gaps over 1 eV in r²SCAN, on three oxides and TiCoSb, whose gaps reach 2.2 eV, it fell short of all 14 measured coefficients, typically by a third. Our checks add no k-points between the lines that a note describes, so a value can occasionally be off by several times what they show, above all where many bands cross near an edge, as in a supercell."}, "notes": ["Each mass is that of one parabolic band with as many holes and the same conductivity or Seebeck coefficient.", "The values without an axis are for grains of all orientations side by side.", "While one sign of carrier conducts, the coefficient depends on how the relaxation time changes with energy, and not on its length. The second set of values has scattering in proportion to the density of states, which in doped crystals missed measurements by more, nearly always falling short, and sometimes had the wrong sign.", "Doping only moves the Fermi level in the static crystal's bands, which is crude at 10²¹ per cm³. Phonon drag and polarons are left out, and whether the crystal can be so doped or so heated isn't calculated.", "The remaining notes are on the crystal's structure and ground state.", "A real form can lie above another if it is made at high pressure or temperature. DFT can also misrank two forms, as r²SCAN puts rutile above anatase, and hcp Co above bcc.", "The gap in r²SCAN is typically 20 to 30% too narrow, by our tests."], "caution": "Some of these results are doubtful; see the notes after them.", "structure": {"cell": {"a": 8.745, "c": 8.094}, "sites": [["Ca", "2a", 0, 0, 0], ["Ca", "2b", "1/3", "2/3", 0.0031], ["Ca", "2b", "1/3", "2/3", 0.5708], ["Al", "6c", 0.0207, 0.3392, 0.705], ["Al", "6c", 0.0278, 0.3419, 0.3118], ["O", "6c", 0.0984, 0.553, 0.787], ["O", "6c", 0.111, 0.2244, 0.8033], ["O", "6c", 0.1216, 0.3837, 0.5092], ["O", "6c", 0.2081, 0.7909, 0.1768]], "relaxed_in": "r²SCAN", "starting_structure": "a calculated one from the Materials Project"}, "values": {"net_doping_per_cm3": [1e+18, 1e+19, 1e+20, 1e+21], "seebeck_coefficient_microvolt_per_K": {"300 K": [644, 446, 252, 85], "600 K": [745, 547, 350, 164], "900 K": [804, 605, 408, 215]}, "seebeck_coefficient_with_scattering_by_density_of_states_microvolt_per_K": {"300 K": [586, 388, 194, 20], "600 K": [683, 485, 287, 97], "900 K": [744, 546, 348, 154]}, "seebeck_coefficient_by_axis_microvolt_per_K": {"a": {"300 K": [629, 430, 234, 44], "600 K": [713, 515, 317, 126], "900 K": [778, 580, 382, 191]}, "c": {"300 K": [653, 455, 262, 103], "600 K": [758, 560, 363, 177], "900 K": [812, 614, 416, 222]}}, "conductivity_over_relaxation_time_1e18_per_ohm_m_s": {"300 K": [0.0074, 0.074, 0.71, 4.8], "600 K": [0.0036, 0.036, 0.35, 2.8], "900 K": [0.0021, 0.021, 0.21, 1.8]}, "conductivity_over_relaxation_time_by_axis_1e18_per_ohm_m_s": {"a": {"300 K": [0.004, 0.04, 0.38, 2.1], "600 K": [0.0016, 0.016, 0.15, 1.1], "900 K": [0.00082, 0.0082, 0.08, 0.66]}, "c": {"300 K": [0.014, 0.14, 1.4, 10], "600 K": [0.0076, 0.076, 0.74, 6.2], "900 K": [0.0047, 0.047, 0.47, 4.2]}}, "fermi_level_below_the_valence_band_top_eV": {"300 K": [-0.13, -0.07, -0.01, 0.07], "600 K": [-0.35, -0.23, -0.11, 0.02], "900 K": [-0.59, -0.41, -0.23, -0.04]}, "conductivity_mass_in_electron_masses": {"300 K": [3.8, 3.8, 4.0, 5.9], "600 K": [7.8, 7.8, 8.0, 10], "900 K": [13, 13, 13, 15]}, "seebeck_mass_in_electron_masses": {"300 K": [3.2, 3.2, 3.2, 3.0], "600 K": [3.5, 3.5, 3.5, 3.5], "900 K": [3.7, 3.7, 3.7, 3.6]}, "highest_power_factor_over_relaxation_time_1e10_W_per_m_K2_s": {"300 K": 5.3, "600 K": 7.6, "900 K": 8.5}, "doping_at_that_power_factor_per_cm3": {"300 K": 3e+20, "600 K": 7e+20, "900 K": 1e+21}, "seebeck_coefficient_at_that_power_factor_microvolt_per_K": {"300 K": 171, "600 K": 187, "900 K": 215}, "gap_of_these_bands_eV": 4.97}, "ground_state": {"method": "r²SCAN", "program": "dft", "energy_above_hull_meV_per_atom": 20, "magnetic_order": "none"}, "notes_on_the_results": {"notes": ["The bands have a gap of 4.97 eV, against a gap of 4.97 eV without spin–orbit coupling.", "Within 0.3 eV of their top, the valence bands have maxima at Γ (one valley), at K (one valley, in one spin–orbit branch, 0.13 eV lower), at K (one valley, 0.16 eV lower), at a point near k = (0, 0, 0.23) (2 valleys, 0.20 eV lower) and further off at other points. Here k is in the reciprocal axes of the conventional cell. Valleys with a barrier of under 15 meV between them count as one. Where the coupling parts the spins, a valley that is named for a point may lie beside it. Where two bands cross, the interpolation can make the crossing look like a valley.", "The sums count the calculated bands' states within 1.2 eV of the band edges, with BoltzTraP2's limit on the Fermi function's argument (fd._FD_XMAX) set to 60. For the second set, our script finds the mean squared velocity at each energy in bins of 0.005 meV, on up to eight randomly shifted k-meshes.", "BoltzTraP2 interpolated the bands from 121 k-points that symmetry leaves distinct, and misses further points near the edges by about 1 meV. The crystal's lattice planes lie up to 8.1 Å apart, so each k-point near a band edge was put on a line of 20 across the zone, at right angles to those planes. As a check, the sums were repeated with lines of half as many, and with a Fourier series that is smoother from one line to the next, each time with other random shifts. That changes the given tables of Seebeck coefficients and conductivities by 4% or less, with a coefficient's size taken as at least 86 μV/K and at most 500.", "The highest power factor is sought among the dopings of 10¹⁷ to 10²¹ per cm³ that give the coefficient the carriers' own sign, and leave the Fermi level within 0.5 eV of the gap. At 900 K it is still rising at one of those limits.", "The remaining notes are on the crystal's structure and ground state.", "The crystal lies 20 meV per atom above another structure of this formula, one from the Materials Project in space group P2_1/m."]}, "run_times": {"this_property": ["r²SCAN+SOC single point with band energies, 3 runs (42 atoms, 3×3×3 k-mesh): from 23 s (bands at 3 k-points) to 74 s (bands at 35 k-points) on 16 vCPUs (AMD EPYC), summing to 2.4 min.", "r²SCAN+SOC single point with band energies (42 atoms, 3×3×3 k-mesh, bands at 94 k-points): 4.8 min on 16 vCPUs (Intel Xeon).", "BoltzTraP2, band interpolation and Boltzmann transport, 3 runs (42 atoms, 50 bands): from 43 s (76 irreducible k-points) to 51 s (121 irreducible k-points) on 4 vCPUs (AMD EPYC), summing to 2.4 min.", "BoltzTraP2, band interpolation and search for valleys (42 atoms, 50 bands, 33 irreducible k-points): 3 s on 4 vCPUs (AMD EPYC).", "Together these used 2.1 vCPU-hours."]}}